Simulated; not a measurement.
{"film": "CoSi2", "face": "CoSi₂(110)", "precursor": "CoCl2", "co_reactants": ["Si3H8"], "about": "A calculated cycle of thermal atomic layer deposition (ALD), in growth on one face of the film itself, so it says nothing of nucleation on another material. Its values are calculated, and use a measurement only where they say so. The precursor and the process may never have been tried, and volatility wasn't calculated. * marks an adsorbed species, (g) a gas and (s) a solid. Formulas show which atoms are joined, and no multiple bonds.", "caveat": "In rev-vdW-DF2's tests of this slab with Cl, CO and an adatom, a finer k-mesh than the energies' moved an energy of adsorption by up to 0.03 eV (1.8%), a wider cell (where the site was the same) by 0.02 eV (1.3%), and more held layers by 0.03 eV (1.8%), where the percentages are of those energies' mean size.", "series": ["Thermal ALD on CoSi₂(110) with Si3H8, in which the metal's precursor changes", "Thermal ALD on CoSi₂(110) from CoCl2, in which the co-reactant changes", "Thermal ALD from CoCl2 and Si3H8, in which the film or its face changes"], "conditions": "CoCl2 at 10 Pa for 2 s, then Si3H8 at 100 Pa for 10 s, each followed by 5 s in vacuum. Single CoCl2 units are in equilibrium with larger molecules, which are taken to land as such units with no barrier.", "method": {"slab": "The slab was cut from the crystal at rev-vdW-DF2's lattice (a = 5.349 Å), and is 7.6 Å thick, with its lowest 60% of atoms held and Co and Si outermost. In rev-vdW-DF2 its surface energy is 16% above that of the lowest face that was tried, (111), at chemical potentials midway between those of the film's equilibria with its two neighbouring solids.", "dft": "Plane-wave PAW DFT in our DFT code. Each adsorbed fragment and each step was calculated alone on a slab about 11 to 14 Å wide. Learned potentials proposed poses and paths, and rev-vdW-DF2 gave the structures and the adsorbates' harmonic vibrations. r²SCAN+rVV10, optB88-vdW and RPBE are single points on those. optB88-vdW is close kin to rev-vdW-DF2, so their agreement shows little. RPBE has no dispersion, and can leave a molecule unbound on those structures, which acts as a false barrier to its landing, so its kinetics means little for bulky precursors.", "network": "The steps were listed by rule: the loss of each ligand, the scissions of small fragments, chosen transfers of H and of ligands, and the ways to volatile products. A step outside that list may be faster. A metal complex or silane that any of our cycles doses is taken only in the pose in which it lands, even where a step makes it on the face. Some have a form that is lower by 0.2 to about 2 eV, so such a step can be far too slow.", "rates": "Harmonic transition-state theory, on the adsorbates' own modes less a saddle's lowest, with those under 50 cm⁻¹ raised to that, and ideal gases with their full entropy. There's no tunnelling, and equivalent paths count once. Diffusion and a molecule's landing in its adsorbed state are assumed to have no barrier. An atom joins or leaves a solid, with no barrier, as a bare adatom. On a flat face a lone one usually lies well above the solid, so the last ligand may leave more easily at a real step or island. A metal atom can also do so with one of the face's O, as at a kink, and in a further run with one halogen. Either can give etching, which may or may not be real. Where DFT's layers of a compound film's own elements, or of Al or Zn, gather into islands, atoms also pass straight between those and the solids, which can speed etching as well as growth, though a step's values are a lone adatom's. Other atoms first have to leave theirs.", "simulation": "Our own mean-field rate equations, with 15 sites a nm² and nothing fitted to measurements, ran from the clean face for up to 100 cycles. Residues can go on building up for thousands, so even a growth that isn't marked as still changing may later fall, or stop. By-products never return, one with a metal, Si or B but no C or H leaves no faster than its vapour pressure in that functional allows (where it isn't also a reactant, and the calculated solids and 100 Pa of O2 can make it up; RPBE's is often many powers of ten above the others', and can give false etching), and the face keeps its structure. In a cycle, residues stay on top and block the face, and a solid that their chemical potentials favour is only noted. The precursor was also run by itself, on the steps that all its cycles on this face share, and once more with its metal's carbides, nitrides, oxides and phosphides free to grow and one atomic layer of the film within reach. Any carbon of its own can also become graphite, with no barrier, in a third such run, and in no other. In those three its own O, and its N except on a nitride, are crowded as its other fragments are. No other solid has a surface of its own, so the model can miss the growth of an oxide that ends a real window. The cycles ended sooner only where they repeated exactly, or were very slow to integrate. Any others are marked as still changing if their deposit varied by over 5% plus 0.005 atoms a nm² in the last 30, unless they swing. A swing's mean can depend on the time steps. The metal and each calculated compound of the film's two elements can grow, with no barrier to nucleation or to mixing, though a bare metal atom reaches a compound only through its pure solid, and one atomic layer of the earlier film can react in each cycle, or in the whole of a reactant's run by itself. Many windows rest on that depth. Si or B that nothing takes up stays adsorbed, so its dose limits itself by assumption. Bare foreign adatoms that are under 1e-20 a site name no solid, unless the face also holds islands of them, or bare carbon chains.", "crowding": "A fragment's binding weakens as in DFT's layers of it, or of one with the same two or more atoms other than H, and steeply beyond the densest, which a small cell can make too sharp for a large ligand. Any other, and NH3, is raised by the layer's spreading pressure times its van der Waals footprint, and if it's volatile by at most its binding. Any attraction in DFT's layers is left out, unless single atoms gather into islands. A gas with a calculated vapour pressure counts as volatile above 1e-4 Pa, a sharp switch that can itself start or stop the growth. Only this cycle's own layers lend their curves, so another cycle on this face may crowd the same fragment differently. A molecule that may lie on top of the layer takes almost no room, so one that evaporates slowly can pile up past a layer. A metal complex's saddle is raised as its reactants are, and any other by the mean of its two sides. There are no hydrogen bonds between unlike species, so NH3 and H2O are hindered too much. In 5678 of our rev-vdW-DF2 calculations of a fragment or a saddle in a layer of another, made after this rule was chosen, the mean rise was 0.52 eV, and 0.80 eV by this rule, whose mean error was 0.50 eV (77% of the rises' mean size). 40% of those layers were of O, CO, Cl or F, and 75% on pure metals. A full layer can jam, since a step's products need their whole size in it, which can give a false lack of growth. Growth can be very sensitive to those sizes: making one residue 7% smaller cut one cycle's a hundredfold, and giving fragments that differ only in H their own sizes, in place of one, moved some onsets by over 200 K, in several functionals alike. The model also assumes that H crowds only H, that bare metal atoms crowd only each other, that a co-reactant's own O, N, halogen, Si, B, Al or Zn species crowd only each other (but for O beside a halide or oxide precursor), and that all the rest crowd each other. In DFT's layers those groups do crowd each other. The assumption stands in for a real layer's defects and for reactions on top of it, so the groups' amounts can add up to more than a real face holds. One further run has a single group."}, "checks_against_measurements": ["This model missed our pass mark against published processes (70% of each outcome right, and temperatures within 50 K, better than guessing their median and 75% in order). So did an earlier version, whose cases guided its changes. It ran at its own doses, on flat faces, and is fitted to no case, but wasn't built blind to any. Growth counted, self-limited or not, at any temperature that the paper tried, unless one foreign solid stayed favoured. The figures are rev-vdW-DF2's. Its new cases are too few for a pass. Of 6 processes that grew the metal, it grew it in 3, but all of those are just old cases with one more dose. In 6 that grew an oxide or a nitride, it grew no metal, but nothing else either. For 7 precursors, its temperatures of decomposition were a mean 219 K from the published ones (42% of the absolute temperature; +162 K with its sign), or 120 K (23%; +40 K) if their carbon can become graphite, against 85 K for guessing their median. Many of the published ones are only upper bounds, and one is disputed. On the old cases, which are no test of the changes, it grew the metal in 19 of the 24 that did (RPBE in 4, and rev-vdW-DF2 in 2 if every adsorbate crowds every other), and wrongly in 3 of the 11 that didn't. It was off by 78 K (16%; +58 K) in 18 lowest reported temperatures of growth, against 47 K for guessing, and by 267 K (50%; +255 K) in 8 of decomposition, or 126 K (24%; +37 K) with graphite, against 86 K. Temperatures outside 50 to 650 °C count as those ends, and without graphite 9 of the 15 precursors didn't decompose below 650 °C. Most of the processes that grew the metal burn the ligands of Ru, Rh or Ir, and none confirms the model's growth from a chloride, or of a silicide or an aluminide.", "The model also missed our pass mark on published processes for Co, Cu, Ni, Pt, W and four nitrides, with no silicide or aluminide among them. They were listed beforehand, but the model was then changed after runs on closely related cycles, and a few weren't calculated. In rev-vdW-DF2 it grew the metal in 13 of 15 that did (7 if every adsorbate crowds every other, and 4 in RPBE), though two of those were only a Cu precursor's own decomposition. The count stayed at 13 until more of nitrogen's steps were added, which made it 14, but that came after these results had been seen, so the gain is no test. It grew the metal in just 2 of 12 more that had been set aside as poorer tests. It grew a conducting nitride in 2 of 10 that did, and only from 450 °C. Of 28 that gave an oxide, another nitride or nothing, it wrongly grew the conductor in 11 (4 with that crowding), and nothing in 14. With O₂ or O₃ as the only co-reactant, all 12 processes of Co, Cu, Ni and W really gave oxides, but it gave the metal in 7. It was off by a mean 122 K (23% of the absolute temperature; +89 K with its sign) in 11 lowest reported temperatures of growth, most of all on the nitrides, against 79 K for guessing their median. In 11 temperatures of decomposition, many only bounds and none on Cu or Ni, it was off by 264 K (51%; +264 K), or 135 K (26%; +84 K) with graphite, against 66 K. Those figures count as 650 °C the 2 that didn't grow below that, and the 7 that didn't decompose (1 with graphite).", "Against the tabulated enthalpies of 26 whole reactions of 12 precursors (halides, carbonyls and RuO₄), for each molecule of precursor, the mean absolute error was 1.57 eV (47% of the mean size) in rev-vdW-DF2, 1.59 (47%) in r²SCAN+rVV10, 1.94 (57%) in optB88-vdW and 1.76 (52%) in RPBE. Every one was too far uphill in every method, so the methods' spread doesn't show this error. VASP repeated three of them in all but RPBE, and was a further 0.05 to 0.36 eV uphill (2% to 13% of the error). In rev-vdW-DF2, 93 differences between them of over 0.3 eV (5.1 on average) were 15% off, and 95% had the right sign. So rev-vdW-DF2 missed our pass mark (0.5 eV and 15%). For 3 that burn two precursors' ligands, the mean absolute error was 5.53 eV (8.9% of the mean size) in rev-vdW-DF2, 4.46 (7.1%) in r²SCAN+rVV10, 5.67 (9.1%) in optB88-vdW and 4.88 (7.8%) in RPBE. So rev-vdW-DF2 missed our pass mark (the same).", "Against 15 barriers of small molecules on Ru, Rh, Ir and NiAl, derived from measurements (three are those of functionals that match molecular beams, one of them RPBE), the mean absolute error was 0.41 eV (46% of the mean size) in rev-vdW-DF2, 0.50 (55%) in r²SCAN+rVV10, 0.35 (39%) in optB88-vdW and 0.16 (18%) in RPBE. On average rev-vdW-DF2 put the 7 from the gas 0.56 eV (77%) too low, the 5 splittings on the surface 0.29 eV (31%) too low and the 3 recombinations 0.28 eV (22%) too high. In rev-vdW-DF2, 29 differences between them of over 0.2 eV (0.87 on average) were 58% off, and 86% had the right sign. So rev-vdW-DF2 missed our pass mark (0.2 eV and 25%, with differences under 50% off and 85% right in sign). RPBE met it. Trends between faces are barely tested. No measured case had a halogen, a precursor or a large ligand, or was on Mo or a silicide.", "Against 9 binding energies of H, O and small molecules on Ru, Rh and Ir, derived from measurements, the mean absolute error was 0.33 eV (29% of the mean size) in rev-vdW-DF2, 0.49 (43%) in r²SCAN+rVV10, 0.33 (29%) in optB88-vdW and 0.29 (25%) in RPBE. In rev-vdW-DF2, all of them were too strong. RPBE's error is mostly that of NH₃ and two alkanes, which it binds too weakly or not at all. In rev-vdW-DF2, 7 differences between them of over 0.2 eV (0.61 on average) were 25% off, and 100% had the right sign. So rev-vdW-DF2 missed our pass mark (0.2 eV and 25%, with differences under 50% off and 85% right in sign). Trends between faces are barely tested. No measured case had a halogen, a precursor or a large ligand, or was on Mo or a compound."], "this_network": {"fragments": 31, "steps": {"with a saddle": 33, "with no saddle on their lowest proposed path": 5, "with an estimated top": 2, "dropped, since a fragment of theirs falls apart by itself": 3}, "layers": 7}, "how_steps_are_given": "Each functional's list is the reaction energy and the barrier (electronic, in eV), and log10 of the rate constant per second at 200, 300 and 400 °C. All are for the bare face, and count from reactants that lie apart, so crowding changes them. A rate is the constant times each reactant's coverage, and a landing's is for one site at its dose's pressure. The bonds and the prefactor are rev-vdW-DF2's, and the prefactor goes with the electronic barrier at 300 °C. The lists of fastest steps rank only scissions, chosen transfers and desorption, and not additions or most other reverse steps, which may be faster.", "cycle": {"simulation": "rev-vdW-DF2's at 125 °C", "outcome": "self-limited growth; a dose converts or removes nearly all of the main solid within reach, so the amounts may depend on that assumed depth", "its last cycle's balance for each Co atom, to two figures, without traces but with side reactions, which an endless supply of gas can make huge": "0.44 [CoCl2]2(g) + 0.13 CoCl2(g) + 0.84 Si3H8(g) → CoSi2(s) + 0.49 SiCl4(g) + 3.3 H2(g)", "route": "One closed route along that cycle's net flows, for one unit of CoSi2. Others run beside it, so its net reaction needn't be the balance.", "net": {"reaction": "1/2 [CoCl2]2(g) + 5/6 Si3H8(g) → CoSi2(s) + 1/2 SiCl4(g) + 10/3 H2(g)", "electronic energy, and free energy at 200, 300 and 400 °C with each gas at 1 bar, in eV": {"rev-vdW-DF2": [-4.23, -5.2, -5.38, -5.55], "r²SCAN+rVV10": [-3.64, -4.61, -4.79, -4.97], "optB88-vdW": [-3.8, -4.77, -4.95, -5.13], "RPBE": [-3.2, -4.17, -4.35, -4.53]}, "agreement": "The functionals agree on the sign at 300 °C, where they differ by up to 1.03 eV, or 21% of its mean size.", "by_other_methods": {"about": "Enthalpy at 298 K, partly from measurement. The gases and the solid's free atoms are in each method, in Gaussians, with rev-vdW-DF2's vibrations. The atoms condense by their elements' measured enthalpies of sublimation (CRC Handbook, 2000), and a compound forms from its elements in rev-vdW-DF2. It has no spin–orbit coupling, whose lowering of a heavy atom would put deposition further downhill. No rate or simulation uses it. Against the tabulated enthalpies of 12 reductions of gaseous halides and oxides by H₂, the mean absolute error was 0.46 eV (20% of the mean size) in ωB97M-V, 0.55 (23%) in ωB97M(2) and 0.35 (15%) in CCSD(T). So ωB97M-V missed our pass mark (0.5 eV and 15%). On the 26 reactions by which the slabs' methods were checked, the mean absolute error was 0.72 eV (21% of the mean size) in ωB97M-V, 0.85 (25%) in ωB97M(2) and 0.32 (9.4%) in CCSD(T). On the 3 that burn ligands, the mean absolute error was 1.68 eV (2.7% of the mean size) in ωB97M-V, 1.68 (2.7%) in ωB97M(2) and 0.32 (2.1%) in CCSD(T) (on the 1 that gave a value). No scored case had Rh or Ir. The double hybrid ωB97M(2) can break down on Ni and Co complexes: it gives 4.0 eV for Ni(CO)4 → Ni + 4 CO, over twice CCSD(T)'s 1.9. No scored case had Co.", "enthalpy_at_25_°C_eV": {"ωB97M-V": -3.85, "ωB97M(2)": -3.78}}}, "doses": [{"dose": "CoCl2", "sum": "1/2 [CoCl2]2(g) + Si* → 1/2 Co2Si(s) + 1/2 SiCl4(g)", "steps": [{"step": "[CoCl2]2(g) → 2 CoCl2*", "times": "1/2", "rev-vdW-DF2": [-5.48, 0.0, 3.7, 3.6, 3.3], "r²SCAN+rVV10": [-4.46, 0.0, 3.7, 3.5, 2.7], "optB88-vdW": [-5.31, 0.0, 3.7, 3.6, 3.1], "RPBE": [-3.5, 0.0, 3.1, 1.4, 0.1]}, {"step": "CoCl2* → CoCl* + Cl*", "rev-vdW-DF2": [-0.86, 0.24, 11.1, 11.6, 11.9], "r²SCAN+rVV10": [-1.0, 0.1, 12.6, 12.8, 12.9], "optB88-vdW": [-0.68, 0.35, 10.0, 10.6, 11.1], "RPBE": [-0.76, 0.34, 10.1, 10.7, 11.2], "bonds_at_the_saddle": "Co–Cl 2.44 Å", "log10_prefactor": 13.7}, {"step": "CoCl* → Co* + Cl*", "rev-vdW-DF2": [-0.51, 0.05, 11.8, 11.8, 11.9], "r²SCAN+rVV10": [-0.54, 0.11, 11.1, 11.3, 11.4], "optB88-vdW": [-0.54, 0.0, 12.3, 12.3, 12.3], "RPBE": [-0.55, 0.0, 12.5, 12.5, 12.4], "bonds_at_the_saddle": "Co–Cl 2.80 Å", "log10_prefactor": 12.3}, {"step": "Co* → Co(s)", "reaction_energy_eV": {"rev-vdW-DF2": 1.18, "r²SCAN+rVV10": 1.08, "optB88-vdW": 1.07, "RPBE": 1.26}}, {"step": "1/2 Co(s) + Si* → 1/2 CoSi2(s)", "times": "2", "reaction_energy_eV": {"rev-vdW-DF2": -0.68, "r²SCAN+rVV10": -0.55, "optB88-vdW": -0.61, "RPBE": -0.56}}, {"step": "CoSi2(s) → CoSi(s) + Si*", "reaction_energy_eV": {"rev-vdW-DF2": 0.18, "r²SCAN+rVV10": 0.16, "optB88-vdW": 0.19, "RPBE": 0.08}}, {"step": "2 CoSi(s) → Co2Si(s) + Si*", "times": "1/2", "reaction_energy_eV": {"rev-vdW-DF2": 1.03, "r²SCAN+rVV10": 0.91, "optB88-vdW": 0.87, "RPBE": 0.94}}, {"step": "Cl* + Si* → SiCl*", "times": "1/2", "rev-vdW-DF2": [-0.43, 0.52, 7.6, 8.6, 9.2], "r²SCAN+rVV10": [-0.47, 0.76, 5.0, 6.4, 7.4], "optB88-vdW": [-0.31, 0.54, 7.4, 8.4, 9.1], "RPBE": [-0.6, 0.61, 6.7, 7.8, 8.6], "bonds_at_the_saddle": "Si–Cl 2.77 Å", "log10_prefactor": 13.1}, {"step": "SiCl* + Cl* → SiCl2*", "times": "1/2", "rev-vdW-DF2": [0.48, 0.82, 4.3, 5.8, 6.9], "r²SCAN+rVV10": [0.7, 1.01, 2.3, 4.2, 5.5], "optB88-vdW": [0.32, 0.79, 4.6, 6.1, 7.1], "RPBE": [0.48, 0.82, 4.3, 5.8, 6.9], "bonds_at_the_saddle": "Si–Cl 2.61 Å", "log10_prefactor": 13.1}, {"step": "SiCl2* + Cl* → SiCl3*", "times": "1/2", "rev-vdW-DF2": [0.01, 0.16, 10.7, 11.0, 11.2], "r²SCAN+rVV10": [0.1, 0.22, 10.1, 10.5, 10.8], "optB88-vdW": [0.0, 0.18, 10.6, 10.9, 11.1], "RPBE": [-0.01, 0.16, 10.8, 11.1, 11.3], "bonds_at_the_saddle": "Cl–Si 2.56 Å", "log10_prefactor": 12.5}, {"step": "SiCl3* + Cl* → SiCl4*", "times": "1/2", "rev-vdW-DF2": [0.99, 1.46, -3.2, -0.5, 1.4], "r²SCAN+rVV10": [1.09, 1.69, -5.7, -2.5, -0.3], "optB88-vdW": [0.89, 1.39, -2.5, 0.1, 1.9], "RPBE": [0.53, 1.34, -1.9, 0.6, 2.3], "bonds_at_the_saddle": "Si–Cl 2.06 Å", "log10_prefactor": 12.3}, {"step": "SiCl4* → SiCl4(g)", "times": "1/2", "rev-vdW-DF2": [0.42, 0.42, 11.8, 12.4, 12.7], "r²SCAN+rVV10": [0.51, 0.51, 10.9, 11.6, 12.1], "optB88-vdW": [0.53, 0.53, 10.6, 11.4, 11.9], "RPBE": [-0.26, 0.0, 13.0, 13.1, 13.1], "log10_prefactor": 16.1}]}, {"dose": "Si3H8", "sum": "1/2 Co2Si(s) + 5/6 Si3H8(g) → CoSi2(s) + 10/3 H2(g) + Si*", "steps": [{"step": "Si3H8(g) → SiH3SiHSiH2* + 2 H*", "times": "5/6", "note": "No minimum was found for Si3H8*, whose pieces stand for it.", "rev-vdW-DF2": [-2.39, 0.0, 4.9, 4.9, 4.8], "r²SCAN+rVV10": [-2.98, 0.0, 4.9, 4.9, 4.8], "optB88-vdW": [-2.16, 0.0, 4.9, 4.9, 4.8], "RPBE": [-1.23, 0.0, 4.9, 4.9, 4.8]}, {"step": "SiH3SiHSiH2* → SiH2SiH* + SiH3*", "times": "5/6", "rev-vdW-DF2": [-0.97, 0.06, 11.6, 11.7, 11.7], "r²SCAN+rVV10": [-1.22, 0.1, 11.2, 11.3, 11.4], "optB88-vdW": [-0.86, 0.07, 11.6, 11.7, 11.7], "RPBE": [-0.83, 0.11, 11.1, 11.3, 11.4], "bonds_at_the_saddle": "Si–Si 2.40 Å", "log10_prefactor": 12.2}, {"step": "SiH2SiH* → SiH2* + SiH*", "times": "5/6", "note": "Its lowest proposed path had no saddle. Any further barrier is the height of a pose on that path over the lowest one.", "rev-vdW-DF2": [0.08, 5.2, 6.6, 7.6], "r²SCAN+rVV10": [-0.08, 0.86, 4.1, 5.7, 6.9], "optB88-vdW": [0.24, 0.7, 5.8, 7.1, 8.0], "RPBE": [-0.01, 0.72, 5.6, 7.0, 7.9], "log10_prefactor": 13.3}, {"step": "SiH3* → SiH2* + H*", "times": "5/6", "rev-vdW-DF2": [0.03, 0.17, 11.9, 12.2, 12.4], "r²SCAN+rVV10": [-0.13, 0.16, 12.1, 12.3, 12.5], "optB88-vdW": [0.15, 0.2, 11.6, 11.9, 12.2], "RPBE": [0.06, 0.19, 11.7, 12.0, 12.3], "bonds_at_the_saddle": "Si–H 2.33 Å", "log10_prefactor": 13.7}, {"step": "SiH2* → SiH* + H*", "times": "5/3", "rev-vdW-DF2": [-0.36, 0.02, 12.9, 12.9, 12.9], "r²SCAN+rVV10": [-0.53, 0.0, 13.0, 13.1, 13.1], "optB88-vdW": [-0.28, 0.09, 12.2, 12.3, 12.4], "RPBE": [-0.4, 0.0, 13.0, 13.1, 13.1], "bonds_at_the_saddle": "Si–H 2.02 Å", "log10_prefactor": 13.1}, {"step": "SiH* → Si* + H*", "times": "5/2", "rev-vdW-DF2": [0.36, 0.63, 7.0, 8.1, 8.9], "r²SCAN+rVV10": [0.41, 0.77, 5.5, 6.9, 7.9], "optB88-vdW": [0.27, 0.56, 7.8, 8.8, 9.5], "RPBE": [0.41, 0.68, 6.4, 7.7, 8.5], "bonds_at_the_saddle": "Si–H 2.20 Å", "log10_prefactor": 13.7}, {"step": "Co2Si(s) + Si* → 2 CoSi(s)", "times": "1/2", "reaction_energy_eV": {"rev-vdW-DF2": -1.03, "r²SCAN+rVV10": -0.91, "optB88-vdW": -0.87, "RPBE": -0.94}}, {"step": "CoSi(s) + Si* → CoSi2(s)", "reaction_energy_eV": {"rev-vdW-DF2": -0.18, "r²SCAN+rVV10": -0.16, "optB88-vdW": -0.19, "RPBE": -0.08}}, {"step": "2 H* → H2*", "times": "10/3", "rev-vdW-DF2": [0.13, 0.34, 10.7, 11.4, 11.8], "r²SCAN+rVV10": [0.29, 0.49, 9.2, 10.1, 10.7], "optB88-vdW": [0.09, 0.34, 10.7, 11.4, 11.8], "RPBE": [0.07, 0.31, 11.1, 11.7, 12.1], "bonds_at_the_saddle": "H–H 1.38 Å", "log10_prefactor": 14.4}, {"step": "H2* → H2(g)", "times": "10/3", "rev-vdW-DF2": [0.39, 0.39, 11.3, 11.8, 12.2], "r²SCAN+rVV10": [0.52, 0.52, 9.9, 10.7, 11.2], "optB88-vdW": [0.36, 0.36, 11.6, 12.1, 12.4], "RPBE": [0.22, 0.22, 13.0, 13.1, 13.1], "log10_prefactor": 15.3}]}]}, "competing_reactions": {"fastest_steps_of_each_reactant_and_ligand": {"CoCl2*": [{"step": "CoCl2* → CoCl* + Cl*", "values": "as above"}, {"step": "CoCl2* + Si* → CoCl* + SiCl*", "note": "Its top is the highest of several saddles.", "rev-vdW-DF2": [-1.29, 0.44, 8.3, 9.1, 9.6], "r²SCAN+rVV10": [-1.47, 0.61, 6.4, 7.5, 8.3], "optB88-vdW": [-1.0, 0.42, 8.5, 9.2, 9.8], "RPBE": [-1.36, 0.44, 8.2, 9.0, 9.6], "bonds_at_the_saddle": "Co–Cl 2.17 Å, Cl–Si 2.92 Å", "log10_prefactor": 12.9}, {"step": "CoCl2* + SiH3* → CoCl* + SiH3Cl*", "note": "In DFT further bonds parted beyond its top.", "rev-vdW-DF2": [0.08, 1.06, 2.0, 3.9, 5.3], "r²SCAN+rVV10": [0.18, 0.87, 4.0, 5.6, 6.7], "optB88-vdW": [0.13, 1.04, 2.2, 4.1, 5.5], "RPBE": [0.0, 1.02, 2.4, 4.3, 5.6], "bonds_at_the_saddle": "Co–Cl 4.35 Å, Cl–Si 2.62 Å", "log10_prefactor": 13.3}, {"step": "CoCl2* → CoCl2(g)", "rev-vdW-DF2": [3.52, 3.52, -18.9, -12.5, -8.1], "r²SCAN+rVV10": [2.94, 2.94, -12.7, -7.4, -3.7], "optB88-vdW": [3.4, 3.4, -17.6, -11.5, -7.2], "RPBE": [2.27, 2.27, -5.7, -1.6, 1.2], "log10_prefactor": 18.4}]}, "the_precursor_alone": {"about": "One dose and purge of the precursor on the clean face at 400 °C, in rev-vdW-DF2's simulation.", "gases_given_off_less_taken_up_per_nm2": {"CoCl2(g)": -14, "Cl2(g)": 14, "[CoCl2]2(g)": -11, "SiCl4(g)": 9.7, "SiCl2(g)": 0.32}, "left_on_each_nm2": {"Co*": 5.0, "CoCl*": 4.9, "Cl*": 0.1}, "doubt": "For its gases to leave at 400 °C, the model's crowding has to weaken their binding: Cl2's by at least 1.6 eV. On a real face they may stay, or react in another way.", "one_of_its_routes": "CoCl2(g) → Co(s) + Cl2(g)", "steps": [{"step": "CoCl2(g) → CoCl2*", "rev-vdW-DF2": [-3.52, 0.0, 1.3, 2.7, 3.5], "r²SCAN+rVV10": [-2.94, 0.0, 2.1, 3.2, 3.7], "optB88-vdW": [-3.4, 0.0, 1.7, 3.0, 3.6], "RPBE": [-2.27, 0.0, 3.7, 3.8, 3.8]}, {"step": "CoCl2* → CoCl* + Cl*", "values": "as above"}, {"step": "CoCl* → Co* + Cl*", "values": "as above"}, {"step": "2 Cl* → Cl2(g)", "note": "No minimum was found for Cl2*, whose pieces stand for it.", "rev-vdW-DF2": [3.93, 3.93, -25.5, -18.3, -13.3], "r²SCAN+rVV10": [4.42, 4.42, -30.7, -22.6, -17.0], "optB88-vdW": [3.95, 3.95, -25.8, -18.6, -13.5], "RPBE": [3.21, 3.21, -17.9, -12.1, -8.0], "log10_prefactor": 16.2}, {"step": "Co* → Co(s)", "values": "as above"}]}, "by_thermodynamics": {"about": "Each reactant's most favourable overall reaction by itself or with the film, whatever its rate, among the calculated solids and this network's gases, by rev-vdW-DF2's free energy at 300 °C.", "CoCl2": {"reaction": "3 CoSi2(s) + [CoCl2]2(g) → 5 CoSi(s) + SiCl4(g)", "electronic energy, and free energy at 200, 300 and 400 °C with each gas at 1 bar, in eV": {"rev-vdW-DF2": [-6.18, -5.7, -5.6, -5.5], "r²SCAN+rVV10": [-4.84, -4.35, -4.26, -4.16], "optB88-vdW": [-5.68, -5.19, -5.1, -5.0], "RPBE": [-5.32, -4.83, -4.74, -4.64]}, "agreement": "The functionals agree on the sign at 300 °C, where they differ by up to 1.34 eV, or 27% of its mean size."}, "Si3H8": {"reaction": "Si3H8(g) → 3 Si(s) + 4 H2(g)", "electronic energy, and free energy at 200, 300 and 400 °C with each gas at 1 bar, in eV": {"rev-vdW-DF2": [-0.87, -2.29, -2.55, -2.82], "r²SCAN+rVV10": [-0.72, -2.15, -2.41, -2.68], "optB88-vdW": [-0.78, -2.2, -2.47, -2.74], "RPBE": [-0.21, -1.63, -1.89, -2.16]}, "agreement": "The functionals agree on the sign at 300 °C, where they differ by up to 0.66 eV, or 28% of its mean size."}}, "decomposition_in_the_gas": {"method": "Single points in Gaussian bases in our DFT code, on PBE0-D3(BJ) structures, for the single steps that a search with the learned potential OrbMol-v2 found likeliest. Saddles have transition-state theory's rates, and bonds that break without one a ceiling, from rejoining at every collision. The rates are for 10 Pa of the vapour in 100 Pa of N2, and are forward ones alone, so less is lost where the products rejoin. Surfaces, chains and routes of several steps aren't counted, and can be far faster. Against 5 measured rates of silanes' and aluminium alkyls' eliminations at high pressure, the rates were off by a mean factor of 18.1 in ωB97M-V, 19.8 in PBE0-D3(BJ) and 86.0 in r²SCAN-D4. As free-energy barriers, in ωB97M-V, 8 differences between them of over 0.2 eV (0.68 on average) were 29% off, and 100% had the right sign. So ωB97M-V missed our pass mark (tenfold, with differences under 50% off and 85% right in sign). No transition metal's rate was checked, nor the slowing at low pressure. These rates aren't in the simulation.", "CoCl2": {"fastest_at_400_°C": "CoCl2 → CoCl + Cl", "doubts": ["The splitting of Co2Cl4 isn't counted as decomposition. In ωB97M-V, under 0.1% of the formula units in 10 Pa are single CoCl2 at 100 °C, and 99.2% at 400 °C. The total lacks their reactions with each other, and the oligomers' own channels."], "log10 of a ceiling on the calculated channels' forward rate per second at 200, 300 and 400 °C": {"ωB97M-V": [-34.8, -26.1, -20.5], "PBE0-D3(BJ)": [-35.9, -26.8, -21.1], "r²SCAN-D4": [-36.8, -27.6, -21.7], "ωB97M(2)": [-34.3, -25.6, -20.1], "CCSD(T)": [-36.7, -27.6, -21.9]}}, "Si3H8": {"fastest_at_400_°C": "Si3H8 → SiH3SiH + SiH4", "log10 of a ceiling on the calculated channels' forward rate per second at 200, 300 and 400 °C": {"ωB97M-V": [-6.4, -2.3, 0.6], "PBE0-D3(BJ)": [-8.8, -4.2, -1.2], "r²SCAN-D4": [-8.9, -4.2, -1.1], "ωB97M(2)": [-6.9, -2.7, 0.2], "CCSD(T)": [-7.0, -2.7, 0.2]}}}}, "simulated_growth": {"about": "Simulated every 25 °C. Growth is the metal's atoms a nm² in the last cycle, and counts from 0.15. It's unlimited, as in chemical vapour deposition, if it's over 30 or if a dose of the precursor by itself still deposits over a quarter as much after 200 to 1,900 s of it, on the shared steps, which lack any traps or routes that this cycle's add. That deposit may then still be changing, by tenfold or more. What one reactant deposits otherwise is named at about that share, and etching is a net loss of the metal. Such rates assume an endless supply of gas. Self-limited growth needn't be saturated, since the cycle may clear the residues that stop a reactant by itself. A window is where growth is self-limited, the metal's share of the deposit is within 9 at.% of the film's, the precursor doesn't go on depositing with its residues, and no foreign solid is named. One is named only if it's favoured at the end of every dose (in unlimited growth, of the precursor's), among the elements and the incomplete set of compounds, nearly all binary, that were calculated. The face also has to hold over one atom a nm² of each of its foreign elements, even if only in whole ligands, so a solid may be favoured within a window too. Of several, the one that gains most for each of its atoms is named, though another may be more stable. All four functionals put every checked deposition from a halide, a carbonyl or RuO4 too far uphill, by about half of its enthalpy's mean size, so a lack of growth, or etching, may be false even where they agree.", "doubt": "For this halide the functionals may err downhill. rev-vdW-DF2's enthalpy of 1/2 [CoCl2]2(g) → Co(s) + Cl2(g) at 25 °C is 0.99 eV, 40% under ωB97M-V's 1.66 (which uses the metal's measured sublimation), and optB88-vdW's is near it. So their growth, above all by the precursor alone, may be false or begin too cold. Any metal from the precursor by itself grows at this compound face's rates, though it would soon cover the face, so such growth may be false. In rev-vdW-DF2 CoCl2's dose is over 10,000 times its vapour pressure at 50 to 225 °C, so it would probably just condense there. The model doesn't let it, so any growth there may be false. In rev-vdW-DF2 at 75 to 400 °C a dose converts or removes nearly all of the main solid in the one layer within reach, so with a deeper reach it might go on. Whether rev-vdW-DF2 has a window rests on which adsorbates are assumed to crowd each other.", "rev-vdW-DF2": {"outcomes": {"50 °C": "self-limited growth, off the film's composition", "75 to 175 °C": "self-limited growth; a dose converts or removes nearly all of the main solid within reach, so the amounts may depend on that assumed depth", "200 to 275 °C": "unlimited growth, with solid CoCl2 favoured; a dose converts or removes nearly all of the main solid within reach, so the amounts may depend on that assumed depth", "300 to 650 °C": "unlimited growth; a dose converts or removes nearly all of the main solid within reach, so the amounts may depend on that assumed depth"}, "°C": [100, 150, 200, 250, 300, 350, 400], "Co in a cycle": [21, 24, 37, 49, 49, 52, 61], "Si in a cycle": [42, 47, 74, 98, 98, 100, 120], "Co from the precursor alone": [0.0058, 0, 0.02, 0.19, 1.2, 5.0, 14]}, "r²SCAN+rVV10": {"outcomes": {"50 to 75 °C": "no growth of CoSi2, with solid CoCl2 favoured", "100 °C": "no growth of CoSi2", "125 °C": "self-limited growth, off the film's composition", "150 to 225 °C": "self-limited growth; a dose converts or removes nearly all of the main solid within reach, so the amounts may depend on that assumed depth", "250 to 275 °C": "unlimited growth, with solid CoCl2 favoured; a dose converts or removes nearly all of the main solid within reach, so the amounts may depend on that assumed depth", "300 to 650 °C": "unlimited growth; a dose converts or removes nearly all of the main solid within reach, so the amounts may depend on that assumed depth"}, "°C": [100, 150, 200, 250, 300, 350, 400], "Co in a cycle": [0.014, 5.2, 20, 46, 50, 50, 49], "Si in a cycle": [0.014, 9.7, 41, 93, 100, 100, 98], "Co from the precursor alone": [0, 0.008, 0, 0, 0, 0, 0], "earlier_cycles_that_did_grow_where_the_last_doesn't,_if_ten_or_more": {"50 °C": 26}, "at_100_°C_where_the_cycles_give_no_growth": {"left_on_each_nm2": {"Cl*": 9.9, "Co*": 4.2, "SiH3SiH*": 3.7}, "most_limiting_step": "SiH3SiH* → SiH3* + SiH*, in the dose and purge of Si3H8. Its barrier on the bare face is 1.16 eV. Made ten times faster both ways, it raises the growth a few cycles later from 0.014 to 0.94, the most of 19 tried that pile up no residue. Over the last 20 of 200 more cycles the mean growth is 1.1 with that haste, and 0.013 without."}}, "optB88-vdW": {"outcomes": {"50 to 125 °C": "self-limited growth; a dose converts or removes nearly all of the main solid within reach, so the amounts may depend on that assumed depth", "150 to 275 °C": "unlimited growth, with solid CoCl2 favoured; a dose converts or removes nearly all of the main solid within reach, so the amounts may depend on that assumed depth", "300 to 650 °C": "unlimited growth; a dose converts or removes nearly all of the main solid within reach, so the amounts may depend on that assumed depth"}, "°C": [100, 150, 200, 250, 300, 350, 400], "Co in a cycle": [23, 37, 52, 48, 47, 47, 47], "Si in a cycle": [46, 74, 100, 97, 94, 94, 93], "Co from the precursor alone": [0, 0, 0, 0.0095, 0.072, 0.36, 1.1]}, "RPBE": {"outcomes": {"50 °C": "self-limited growth, off the film's composition", "75 to 650 °C": "self-limited growth; a dose converts or removes nearly all of the main solid within reach, so the amounts may depend on that assumed depth"}, "°C": [100, 150, 200, 250, 300, 350, 400], "Co in a cycle": [16, 18, 18, 22, 21, 22, 27], "Si in a cycle": [32, 36, 35, 44, 42, 44, 55], "Co from the precursor alone": [0, 0, 0, 0.024, 0, 0, 0]}, "rev-vdW-DF2, if every adsorbate crowds every other": {"50 to 125 °C": "no growth of CoSi2, with solid CoCl2 favoured", "150 to 225 °C": "no growth of CoSi2", "250 to 275 °C": "unlimited growth, off the film's composition, with solid CoCl2 favoured", "300 to 650 °C": "unlimited growth, off the film's composition"}, "rev-vdW-DF2, if a metal atom can join or leave the film with one halogen, as at a kink": {"50 °C": "self-limited growth, off the film's composition", "75 to 175 °C": "self-limited growth; a dose converts or removes nearly all of the main solid within reach, so the amounts may depend on that assumed depth", "200 to 275 °C": "unlimited growth, with solid CoCl2 favoured; a dose converts or removes nearly all of the main solid within reach, so the amounts may depend on that assumed depth", "300 to 650 °C": "unlimited growth; a dose converts or removes nearly all of the main solid within reach, so the amounts may depend on that assumed depth"}}, "one_simulated_cycle": {"about": "Cycle 100 of rev-vdW-DF2's simulation at 125 °C, on each nm². Only the largest amounts are given.", "doses": [{"dose": "CoCl2", "gases_given_off_less_taken_up": {"SiCl4(g)": 11, "[CoCl2]2(g)": -9.8, "CoCl2(g)": -2.9, "SiCl2(g)": 0.33, "HCl(g)": 0.1}, "left_after_its_purge": {"Cl*": 8.9, "Co*": 5.0, "CoCl*": 0.52}, "change_in_solids": {"Co2Si(s)": 12, "CoSi2(s)": -5.0, "Co(s)": 0.57}}, {"dose": "Si3H8", "gases_given_off_less_taken_up": {"H2(g)": 75, "Si3H8(g)": -19, "SiCl2(g)": 0.052, "SiH4(g)": 0.025}, "left_after_its_purge": {"Si*": 10, "Cl*": 6.6, "SiCl*": 2.7, "Co*": 2.0}, "change_in_solids": {"CoSi2(s)": 27, "Co2Si(s)": -12, "Co(s)": -0.57}}]}, "simulated_window_up_to_400_°C": {"rev-vdW-DF2": "75 to 175 °C", "r²SCAN+rVV10": "150 to 225 °C", "optB88-vdW": "50 to 125 °C", "RPBE": "75 to 400 °C", "agreement": "All have one, but no temperature is in all of them.", "rev-vdW-DF2, if every adsorbate crowds every other": "none", "rev-vdW-DF2, if a metal atom can join or leave the film with one halogen, as at a kink": "75 to 175 °C", "caveat": "Within rev-vdW-DF2's window, a long dose of the precursor by itself favours solid CoCl2. So it would condense at this pressure.", "solids_within_a_cycle": "At 125 °C rev-vdW-DF2 favours solid CoCl2 after CoCl2, by 0.15 eV an atom. The model keeps such atoms on top, for another dose to remove, so a real film may be less pure, or that solid.", "self-limited growth, without the window's other conditions": {"rev-vdW-DF2": "50 to 175 °C", "r²SCAN+rVV10": "125 to 225 °C", "optB88-vdW": "50 to 125 °C", "RPBE": "50 to 400 °C"}}}